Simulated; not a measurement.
{"property": "capture of carriers at a defect's level", "host": "monoclinic HfO₂", "formula": "HfO2", "space_group": "P2_1/c", "defect": "Ba on a site of Hf next to In on a site of Hf", "symbol": "Ba_Hf–In_Hf", "level": "(-1/-2)", "series": ["Capture at the levels of Ba_Hf–In_Hf in monoclinic HfO₂", "Capture at the (-1/-2) level of Ba_Hf in monoclinic HfO₂, alone and with a neighbouring defect", "Capture at the (-1/-2) level of In_Hf in monoclinic HfO₂, alone and with a neighbouring defect"], "method": "Every value is calculated by DFT, and not measured, in our plane-wave PAW DFT code. Each is under its method's name: the screened hybrid HSE06; DD-r²SCAN, which is r²SCAN with a share of 1/ε∞ = 0.22 of unscreened exact exchange; the middle-range hybrid HISS; or plain r²SCAN, whose gap is too narrow. The cell has 144 sites, on r²SCAN's lattice, with one mean-value k-point and smooth cutoffs centred on 510 eV (HSE06 and HISS) and 540 eV (DD-r²SCAN and r²SCAN). Each charge's start came from a search of many sites, shapes and spins in r²SCAN and HSE06, on an earlier build. HSE06 relaxed those starts. To find two states that a downhill path joins, one charge's structure is then given the other charge and relaxed. Each method relaxed both states at those spins, and followed each along the line through the minima, with closed shells kept unpolarised. Lower electronic states were searched for at both minima's structures, and not at the other points. The points take a looser SCF tolerance than the default, which moved a test's energy by under 0.2 meV. Where the carrier leaves its orbital on the defect, the difference of the two curves is extended as a straight line. Levels have Kumagai and Oba's correction (Phys. Rev. B 89, 195205), and count from that method's own band edges. The ions beyond the cell are added, as a second vibration that a point charge displaces, to the relaxation energies, Huang–Rhys factors, light, barriers and cross-sections. Cross-sections follow Alkauskas, Yan and Van de Walle (Phys. Rev. B 90, 075202), on each method's anharmonic curves. All take HSE06's electron–phonon coupling with the bands within 26 meV of the edge, uncorrected for the cell's charge, and a point charge's Sommerfeld factor at HSE06's harmonic mean mass. That analysis is by our own code. There is no spin–orbit coupling, dispersion term, vibrational entropy or narrowing of the gap by vibrations.", "lab_check": {"result": "This kind missed most of the marks that were set before it was compared with measurements. Only its levels passed. The figures are HSE06's, mostly for Si, Ge and GaN, and no gate oxide or silicon nitride was checked.", "levels": "Passed in HSE06 and DD-r²SCAN, and missed in the other two. 55 of 57 were found, and missed by 0.13 eV on average (10% of the gap), and by up to 0.67. DD-r²SCAN's missed by 0.13, HISS's by 0.18 and r²SCAN's by 0.28. Differences within a host missed by 0.14 eV, which is 90% of their mean size, though those over 0.2 eV had the right sign in 93% of pairs. The only three in oxides (Ga₂O₃ and ZnO) were all about 0.4 eV too shallow (34 to 71% of their depth). HSE06's gaps of GaN and AlN are 8% too narrow, and the other hybrids' 5 to 16% too wide. Oxides' gaps may be further off.", "relaxation_energies": "Missed. 20 were too large by 0.17 eV on average (53% of the measured mean), as an offset and not a factor, and the other hybrids' were larger still. In GaN about 0.07 eV of that comes from how the measured ones are defined. Changes within a host were good to 28%, and those over 0.1 eV had the right sign in 96% of pairs. Ten phonon energies were 37% too low, largely as they leave out the ions beyond the cell.", "light": "Missed. All 16 energies were too low, by 0.45 eV on average (17%; DD-r²SCAN's missed by 12% and HISS's by 11%) and by up to 1.3 in ZnO, though changes over 0.2 eV within a host all had the right sign. Ten widths in GaN were within 11% on average, but their order was unreliable.", "cross_sections": "Missed badly. 30 of 44 got a value. The 16 that release under three times their relaxation energy were off by a median factor of 10, and by up to 10⁵. The other 14 were off by a median factor of about 6,000, and by up to 10¹⁰ or more, nearly all too low, as were all 7 at attractive centres.", "barriers": "Missed. The cross-sections' own had a value for only 11, which missed by 0.02 eV on average, or as much as their size. Of the 16 classical barriers on the curves, 8 were under 0.1 eV, and the rest were 0.12 to 2.3 eV. So a high barrier or a small cross-section here doesn't show that the real capture is slow."}, "known_error": "A random sample, of 69 levels of 25 defects, was repeated in HSE06 in a cell about twice as large, at one k-point. In gaps over 2 eV the levels moved by 0.3% of the gap on average, the relaxation energies by 1.5% of their mean and the barriers by 5% of theirs. In narrower gaps those were 1.3%, 7% and 27%, the last mostly in a few cases. Cross-sections typically moved under twofold, but at worst by over 10⁵ (in Ge). By the later, fuller set of those repeats, about one in nine distances between the minima, and one in seven Huang–Rhys factors, moved by 10% or more. Searching 26 crossings in all coordinates changed their barriers by about 20% of their mean, and lowered 5 by over 0.1 eV. In a small cell, VASP's HSE06 repeated 172 sums of the two relaxation energies to 0.3% of their mean in the wider gaps, and to 0.5% in the narrower. In one more it ended in another electronic state, and was 55% higher. A barrier that rests on an extended curve is rough. Searching 61 defects again, with three times the random moves, found a lower state at 7 of their 183 stable charges (4%).", "definitions": "Q is the mass-weighted distance along the straight line from the higher charge's minimum (x = 0) to the lower's (x = 1). A charge's relaxation energy is its energy at the other's structure above its own minimum. Its phonon energy is from the cell's curvature along Q about that minimum, and its Huang–Rhys factor counts the phonons in its relaxation. A barrier on the curves is the least classical energy at which the two states meet, with the carrier at its band's edge. Tunnelling or a crossing off the line can make a real activation energy far lower, and a repulsive centre's field adds to it. Marcus's is (released − λ)²/4λ, for the mean relaxation energy λ, where the two are within twofold. A capture is inverted if it releases more than the final charge's relaxation energy. Light's energies are vertical ones, between the level and that band's edge. They're given where they lie in the gap and both charges keep the carrier on the defect, and don't show that it glows. A width is at half height, for a Gaussian. It takes one vibration along the line for all those in the cell, and so is narrower than they would give wherever soft and stiff ones both take part. A cross-section is for direct capture by many phonons alone, into one final structure, and is the coefficient over √(3kT/m), with the density-of-states mass. It leaves out capture through excited or hydrogen-like states, other vibrations, Auger capture and light, so a real one can be far larger. The carrier is taken to be in its band, though many oxides trap holes by themselves. A host's atom between the sites, with an empty site beside it, has sometimes just swung aside by about 1 Å, with its bonds whole. A small v is a vacancy.", "notes_with_values_in_HSE06_unless_they_name_another_method": ["In this host HSE06 traps a hole with no defect, about 0.11 eV from its band's edge. So a defect binds one only by as much as its level is deeper than that.", "Some of these results are doubtful; see the notes after them."], "band_gap_eV": {"HSE06": 5.72, "DD-r²SCAN": 6.58, "HISS": 6.58, "r²SCAN": 4.59}, "level_above_valence_band_eV": {"HSE06": 2.11, "DD-r²SCAN": 2.43, "HISS": 2.75, "r²SCAN": 1.14}, "distance_between_the_minima_u½Å": {"HSE06": 4.54, "DD-r²SCAN": 4.49, "HISS": 4.49, "r²SCAN": 4.65}, "longest_move_of_an_atom_Å": {"HSE06": 0.47, "DD-r²SCAN": 0.46, "HISS": 0.47, "r²SCAN": 0.47}, "part_of_each_relaxation_energy_from_ions_beyond_the_cell_eV": 0.28, "states": [{"charge": -1, "net_spin_μB": 0, "structure_in_HSE06": "One O lies between the sites, with 1 O at 1.44 Å, 1 In at 2.10 Å, 2 Hf at 2.12 to 2.70 Å and 1 Ba at 2.68 Å. One Ba lies 0.64 Å from a 7-fold site of Hf, with 9 O at 2.35 to 3.27 Å. One In lies 0.43 Å from a 7-fold site of Hf, with 6 O at 2.04 to 2.31 Å. A 3-fold site of O is empty, 1.23 Å from the O, 1.48 Å from the Ba and 2.41 Å from the In.", "relaxation_energy_eV": {"HSE06": 2.34, "DD-r²SCAN": 2.46, "HISS": 2.93, "r²SCAN": 1.44}, "phonon_energy_meV": {"HSE06": 48, "DD-r²SCAN": 48, "HISS": 52, "r²SCAN": 42}, "Huang_Rhys_factor": {"HSE06": 47.0, "DD-r²SCAN": 49.0, "HISS": 55.0, "r²SCAN": 31.0}}, {"charge": -2, "net_spin_μB": 1, "structure_in_HSE06": "One Ba lies 0.46 Å from a 7-fold site of Hf, with 8 O at 2.37 to 3.20 Å. One In lies on a 7-fold site of Hf, with 6 O at 2.06 to 2.29 Å. Those two atoms are 3.64 Å apart. Of the host's other atoms, these have drawn together: Hf–O from 3.57 to 2.68 Å.", "relaxation_is_a_rough_one_from_an_extended_curve_in": "HSE06, HISS and r²SCAN", "relaxation_energy_eV": {"HSE06": 4.11, "DD-r²SCAN": 4.24, "HISS": 4.5, "r²SCAN": 3.7}, "phonon_energy_meV": {"HSE06": 32, "DD-r²SCAN": 33, "HISS": 33, "r²SCAN": 29}, "Huang_Rhys_factor": {"HSE06": 120.0, "DD-r²SCAN": 120.0, "HISS": 130.0, "r²SCAN": 120.0}}], "electron_capture": {"reaction": "Ba_Hf–In_Hf(-1) + e⁻ → Ba_Hf–In_Hf(-2)", "centre": "repulsive", "energy_released_eV": {"HSE06": 3.61, "DD-r²SCAN": 4.15, "HISS": 3.83, "r²SCAN": 3.44}, "barrier_rests_on_an_extended_curve_in": "HSE06, HISS and r²SCAN", "barrier_on_the_curves_eV": {"HSE06": 0.02, "DD-r²SCAN": 0.0, "HISS": 0.03, "r²SCAN": 0.0}, "Marcus's_barrier_eV": {"HSE06": 0.01, "DD-r²SCAN": 0.05, "HISS": 0.0}, "no_cross_section": "No usable electron–phonon coupling was obtained."}, "hole_capture": {"reaction": "Ba_Hf–In_Hf(-2) + h⁺ → Ba_Hf–In_Hf(-1)", "centre": "attractive", "energy_released_eV": {"HSE06": 2.11, "DD-r²SCAN": 2.43, "HISS": 2.75, "r²SCAN": 1.14}, "barrier_on_the_curves_eV": {"HSE06": 0.02, "DD-r²SCAN": 0.0, "HISS": 0.01, "r²SCAN": 0.06}, "Marcus's_barrier_eV": {"HSE06": 0.1, "DD-r²SCAN": 0.06, "HISS": 0.06}, "no_cross_section": "No usable electron–phonon coupling was obtained."}, "agreement_between_methods": {"the_level_lies": {"in the gap's lower half": "HSE06, DD-r²SCAN, HISS and r²SCAN"}, "the_lower_barrier_on_the_curves_is": {"neither, within 0.05 eV or both too high": "HSE06, DD-r²SCAN and HISS", "the electron's": "r²SCAN"}, "the_electron's_capture_is": {"not inverted": "HSE06, DD-r²SCAN, HISS and r²SCAN"}, "the_hole's_capture_is": {"not inverted": "HSE06, DD-r²SCAN, HISS and r²SCAN"}, "range_of_λ_among_the_hybrids_as_percent_of_its_mean": 14}, "atoms_in_HSE06": {"orbital_that_takes_the_carrier": "By Löwdin's projections at x = 0.5 and one k-point, which can make like atoms differ, it has 43% on O1 (mostly p) and 43% on O2 (mostly p), and 1% on the half of the atoms that is furthest from the defect.", "bonds_and_near_distances_that_change_most_Å_from_-1_to_-2": ["O2–O1 1.442 → 2.035", "O1–Ba1 2.677 → 2.438", "O5–Ba1 2.980 → 3.201", "O12–Ba1 2.883 → 2.732", "Hf2–O2 2.242 → 2.100", "O3–Ba1 3.266 → 3.400"], "columns": "atom | place at x = 0, in Å from the defect's middle | move to x = 1, in Å | moments at x = 0 and 1, in μB | Bader charges likewise", "nearest_atoms": ["O1 | -0.87 0.11 -0.62 | 0.28 0.28 0.26 | 0.00 0.47 | -0.75 -1.05", "Ba1 | 1.50 1.06 0.16 | 0.16 0.08 -0.01 | 0.00 0.04 | 1.58 1.57", "In1 | -0.91 -1.52 0.71 | -0.01 0.12 -0.10 | 0.00 0.00 | 2.01 2.02", "O2 | -2.14 0.05 -1.31 | -0.16 -0.01 -0.11 | 0.00 0.43 | -0.75 -1.10", "O3 | 1.04 -2.13 0.69 | -0.03 -0.02 0.01 | 0.00 0.00 | -1.36 -1.36", "O4 | -2.09 -2.85 1.73 | 0.04 0.04 -0.03 | 0.00 0.00 | -1.38 -1.39", "Hf1 | -0.47 1.11 -2.44 | -0.07 -0.07 0.11 | 0.00 0.00 | 2.71 2.72", "O5 | -0.01 -0.39 2.28 | -0.03 -0.05 0.07 | 0.00 0.00 | -1.37 -1.36", "O6 | -1.63 -2.62 -0.98 | 0.01 0.00 -0.02 | 0.00 0.00 | -1.39 -1.39", "O7 | -2.52 -0.06 1.49 | -0.02 0.00 0.01 | 0.00 0.00 | -1.40 -1.40", "O8 | 0.82 3.23 0.74 | 0.00 0.03 0.01 | 0.00 0.00 | -1.34 -1.34", "O9 | 2.86 -0.23 1.65 | 0.02 -0.02 0.03 | 0.00 0.00 | -1.38 -1.39", "O10 | 1.20 2.06 -2.16 | -0.05 0.01 0.02 | 0.00 0.00 | -1.34 -1.35", "O11 | 3.21 -0.28 -1.21 | 0.04 -0.02 -0.02 | 0.00 0.00 | -1.39 -1.39", "O12 | 3.62 2.59 -1.05 | 0.02 0.00 -0.01 | 0.00 0.00 | -1.39 -1.40", "Hf2 | -2.71 -1.68 -2.63 | -0.01 0.04 0.01 | 0.00 0.01 | 2.75 2.75"]}, "curves_in_HSE06": {"columns": "x | Q in u½Å | the cell's energy in eV above its own minimum, of Ba_Hf–In_Hf(-1) | of Ba_Hf–In_Hf(-2). Brackets mark a point that the curve leaves out, as one charge's electrons are changing their state there or before it, and a dash one that wasn't obtained.", "points": ["-0.54 | -2.47 | 2.647 | –", "-0.42 | -1.92 | 1.440 | –", "-0.30 | -1.35 | 0.631 | –", "-0.19 | -0.86 | 0.230 | (4.142)", "0.00 | 0.00 | 0.000 | (3.774)", "0.25 | 1.13 | 0.274 | 2.021", "0.50 | 2.27 | 0.879 | 0.792", "0.75 | 3.40 | 1.545 | 0.175", "1.00 | 4.54 | 2.056 | 0.000", "1.22 | 5.53 | 2.374 | 0.107", "1.52 | 6.91 | (2.782) | 0.552", "1.87 | 8.50 | (3.409) | 1.341", "2.29 | 10.38 | – | 2.653"]}, "host_crystal": {"primitive_cell_Å": ["5.1136 0.0000 -0.0068", "0.0000 5.1816 0.0000", "-0.8647 0.0000 5.2237"], "supercell_matrix": [[-1, 2, -1], [1, 2, 1], [2, -1, -1]], "nearest_image_Å": 12.4, "means_over_directions_in_r²SCAN": {"optical_permittivity": 4.55, "static_permittivity": 17.6, "mean_longitudinal_optical_phonon_meV": 83}, "masses_of_one_band_and_valley_in_HSE06": {"electron": {"density_of_states": 1.6, "harmonic_mean": 1.3}, "hole": {"density_of_states": 3.1, "harmonic_mean": 2.7}}}, "notes_on_the_results": {"notes_with_values_in_HSE06_unless_they_name_another_method": ["At the other charge's structure Ba_Hf–In_Hf(-1) has a lower electronic state than the one whose values are given: by 0.39 eV in HSE06 (net spin 0 μB), 0.48 eV in DD-r²SCAN (net spin 0 μB), 0.46 eV in HISS (net spin 0 μB) and 0.30 eV in r²SCAN (net spin 0 μB).", "Ba_Hf–In_Hf(-2) is never the lowest charge (a negative U), by at least 0.01 eV: -1 and -3 are equal at 2.11 eV from the valence band's edge."]}, "run_times": ["HSE06 relaxation and search for lower electronic states in our DFT code, 3 runs (144 atoms): 38 to 44 s each on one H100.", "HSE06 in our DFT code: both charges' relaxations, the points of both curves, and the searches for lower electronic states (144 atoms): 240 s on one H100.", "HSE06 relaxation of the perfect supercell, and band edges in the primitive cell, in our DFT code (144 atoms): 19 s on one H200.", "HSE06 electron–phonon couplings with the band edges in our DFT code (144 atoms): 73 s on one H100.", "DD-r²SCAN in our DFT code: both charges' relaxations, the points of both curves, and the searches for lower electronic states (144 atoms): 310 s on one H100.", "DD-r²SCAN relaxation of the perfect supercell, and band edges in the primitive cell, in our DFT code (144 atoms): 17 s on one H200.", "HISS in our DFT code: both charges' relaxations, the points of both curves, and the searches for lower electronic states (144 atoms): 368 s on one H100.", "HISS relaxation of the perfect supercell, and band edges in the primitive cell, in our DFT code (144 atoms): 49 s on one H200.", "r²SCAN in our DFT code: both charges' relaxations, the points of both curves, and the searches for lower electronic states (144 atoms): 1,450 s on 32 vCPUs (AMD EPYC 9755).", "r²SCAN relaxation of the perfect supercell, and band edges in the primitive cell, in our DFT code (144 atoms): 20 s on 32 vCPUs (AMD EPYC)."]}